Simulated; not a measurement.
{"formula": "Ca2Ir4ZnP3", "space_group": "P-4m2", "property": "Mössbauer parameters", "of": {"nucleus": "193Ir"}, "method": {"name": "r²SCAN", "program": "dft", "known_error": "These runs use's own PAW data, which differ from the ground state's."}, "notes": ["Spin–orbit coupling is left out, which can move the gradients at and beside Ir. In our tests it moved some heavy elements' by next to nothing, and Bi's in Bi₂Se₃ by over half."], "caution": "Some of these results are doubtful; see the notes after them.", "values": {"sites": {"Ir1": {"isomer_shift_mm_per_s": -0.79, "quadrupole_splitting_mm_per_s": -0.05, "Vzz_1e21_V_per_m2": -0.29, "asymmetry": 0, "Vzz_axis": "along c"}, "Ir2": {"isomer_shift_mm_per_s": -0.79, "quadrupole_splitting_mm_per_s": 0.44, "Vzz_1e21_V_per_m2": 2.88, "asymmetry": 0, "Vzz_axis": "along c"}, "Ir3": {"isomer_shift_mm_per_s": 0.97, "quadrupole_splitting_mm_per_s": 4.8, "Vzz_1e21_V_per_m2": 30.5, "asymmetry": 0.35, "Vzz_axis": "at right angles to c"}}, "mean_isomer_shift_mm_per_s": 0.09}, "structure": {"cell": {"a": 4.071, "c": 9.814}, "sites": [["Ca", "2g", 0, 0.5, 0.2547], ["Ir", "1a", 0, 0, 0], ["Ir", "1b", 0.5, 0.5, 0], ["Ir", "2g", 0, 0.5, 0.6369], ["Zn", "1c", 0.5, 0.5, 0.5], ["P", "1d", 0, 0, 0.5], ["P", "2g", 0, 0.5, 0.8655]], "relaxed_in": "r²SCAN", "starting_structure": "a calculated one from the Alexandria database"}, "ground_state": {"method": "r²SCAN", "program": "dft", "energy_above_hull_meV_per_atom": 58, "magnetic_order": "none"}, "notes_on_the_results": {"notes": ["The parameters are for atoms at rest. Velocities are for the γ ray of 73 keV. The splitting has the sign of eQVzz, for the ground level's tabulated quadrupole moment Q of +751 mb (Stone, IAEA, INDC(NDS)-0833, 2021). A site's number counts its element's sites in the structure's order.", "At Ir1, a coarser mesh of k-points changes the quadrupole splitting by 0.01 mm/s.", "By Löwdin's projections in the DFT code, Ir1's d orbitals hold 8.11 electrons, and dxy + dx²−y² − (dxz + dyz)/2 − dz² is −0.28, with z along the axis of Vzz; Ir2's d orbitals hold 8.10 electrons, and dxy + dx²−y² − (dxz + dyz)/2 − dz² is −0.18, with z along the axis of Vzz; Ir3's d orbitals hold 8.28 electrons, and dxy + dx²−y² − (dxz + dyz)/2 − dz² is −0.18, with z along the axis of Vzz. These counts move charge from anions to cations, so they compare only between sites with like neighbours, and to about 0.03 electron. A positive imbalance makes Vzz more positive, but uneven p orbitals, which aren't counted, often outweigh it.", "The isomer shift is against Ir metal, from the density at the nucleus by a straight line that is fitted to the measured shifts of 7 sites. So few sites make the known error itself unsure, and five of them are complex ions, which we calculated in salts of our own choice."]}, "run_times": {"this_property": ["r²SCAN single point with electric field gradients (10 atoms, 2,352 k-points): 5.9 min on 4 vCPUs (Intel Xeon).", "r²SCAN single point with electric field gradients on a coarser k-mesh as a check (10 atoms, 1,152 k-points): 56 s on 4 vCPUs (Intel Xeon).", "r²SCAN single point (10 atoms, 576 k-points): 38 s on 4 vCPUs (AMD EPYC).", "Together these used 30 vCPU-minutes."]}}